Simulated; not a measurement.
{"formula": "LiLa2VO6", "space_group": "P-1", "property": "dielectric response", "method": {"name": "r²SCAN perturbation theory, at 0 K", "program": "dft", "known_error": "In our tests against measurements, in r²SCAN, electronic permittivities under 5, in transition metals' compounds, were typically 10% off (4 crystals), and static ones under 20 were 4% off (85, mostly measured at room temperature)."}, "notes": ["The indices and the reflectance, at normal incidence, hold well below the gap and above the vibrations, and the polarisability is by Clausius and Mossotti's relation. A single permittivity is a mean over directions, and the single index and the reflectance follow from the mean electronic permittivity. The principal indices are listed lowest first, and the birefringence is their spread.", "Tensors have x along a and y in the plane of a and b, and a Born tensor is that of the atom at its site's listed position, with a row for each direction of the field. An element's sites are numbered in the structure's order.", "The listed frequencies are harmonic, at Γ and transverse, with each degenerate set given once. Stability away from Γ wasn't calculated.", "The remaining notes are on the crystal's structure and ground state.", "In a chromate or an alkali metal's vanadate, the gap in r²SCAN can be too wide, as four were by 15 to 23% in our tests."], "caution": "Some of these results are doubtful; see the notes after them.", "structure": {"cell": {"a": 5.822, "b": 5.81, "c": 8.52, "alpha": 98.07, "beta": 100.77, "gamma": 92.75}, "sites": [["Li", "2i", 0.1648, 0.1644, 0.5003], ["La", "2i", 0.2098, 0.475, 0.8511], ["La", "2i", 0.2951, 0.0393, 0.1498], ["V", "2i", 0.2903, 0.6787, 0.4394], ["O", "2i", 0.0045, 0.7497, 0.9978], ["O", "2i", 0.0746, 0.8569, 0.3668], ["O", "2i", 0.1721, 0.4017, 0.3591], ["O", "2i", 0.3435, 0.7261, 0.6441], ["O", "2i", 0.4737, 0.2405, 0.6387], ["O", "2i", 0.4934, 0.248, 0.9929]], "relaxed_in": "r²SCAN", "starting_structure": "a measured one from the Crystallography Open Database"}, "values": {"static_permittivity": 14.6, "electronic_permittivity": 3.91, "ionic_permittivity": 10.7, "refractive_index": 1.98, "principal_refractive_indices": [1.937, 1.994, 2.003], "birefringence": 0.067, "reflectance_below_the_gap": 0.108, "electronic_polarisability_Å3_per_formula_unit": 16.4, "static_permittivity_tensor": [[15.6, -1.3, 0], [-1.3, 15.6, -0.1], [0, -0.1, 12.7]], "electronic_permittivity_tensor": [[3.87, 0.1, 0.05], [0.1, 3.88, -0.04], [0.05, -0.04, 4.0]], "born_charges_e": [{"site": "Li", "mean": 1.12, "tensor": [[1.28, 0.02, -0.11], [0.03, 1.28, 0.1], [-0.09, 0.08, 0.78]]}, {"site": "La1", "mean": 4.14, "tensor": [[4.57, 0.08, 0.08], [0.21, 3.73, -0.07], [-0.1, -0.31, 4.12]]}, {"site": "La2", "mean": 4.18, "tensor": [[3.78, 0.26, 0.1], [0.13, 4.66, -0.08], [0.26, 0.15, 4.12]]}, {"site": "V", "mean": 3.36, "tensor": [[3.18, 0.14, 0.19], [0.14, 3.2, -0.18], [0.2, -0.16, 3.68]]}, {"site": "O1", "mean": -2.66, "tensor": [[-2.87, -0.03, -0.11], [-0.06, -2.87, -0.09], [-0.02, -0.08, -2.23]]}, {"site": "O2", "mean": -1.86, "tensor": [[-2.05, 0.48, -0.37], [0.48, -2.01, 0.33], [-0.45, 0.41, -1.52]]}, {"site": "O3", "mean": -1.81, "tensor": [[-1.35, -0.28, -0.42], [-0.27, -2.58, -0.72], [-0.37, -0.72, -1.49]]}, {"site": "O4", "mean": -2.0, "tensor": [[-1.13, -0.23, -0.08], [-0.23, -1.14, 0.12], [-0.1, 0.13, -3.75]]}, {"site": "O5", "mean": -1.77, "tensor": [[-2.52, -0.36, 0.65], [-0.37, -1.38, 0.44], [0.65, 0.41, -1.42]]}, {"site": "O6", "mean": -2.69, "tensor": [[-2.89, -0.09, 0.06], [-0.07, -2.9, 0.13], [0.01, 0.08, -2.29]]}], "infrared_active_frequencies_cm-1": [68, 102, 117, 135, 157, 186, 195, 203, 223, 253, 266, 285, 304, 315, 336, 365, 374, 410, 420, 439, 444, 512, 532, 750, 819, 842, 882], "permittivity_that_each_adds": [1.75, 0.69, 0.21, 0.07, 1.69, 0.11, 0.41, 0.09, 0.35, 0.17, 1.65, 1.15, 0.31, 0.49, 0.02, 0.0, 0.0, 0.02, 0.2, 0.35, 0.45, 0.05, 0.0, 0.15, 0.15, 0.02, 0.16], "other_optical_frequencies_cm-1": [101, 111, 115, 120, 133, 145, 149, 186, 196, 199, 207, 214, 258, 282, 306, 325, 342, 379, 393, 418, 423, 429, 460, 470, 486, 535, 776, 808, 820, 850], "highest_polar_longitudinal_frequency_cm-1": 947}, "ground_state": {"method": "r²SCAN", "program": "dft", "energy_above_hull_meV_per_atom": 0, "magnetic_order": "none"}, "notes_on_the_results": {"notes": ["The k-mesh may be coarse for the vibrations. It wasn't refined further, since a small error in their forces would change the static permittivity by under 4%.", "Of the 10.7 that the ions add to the mean permittivity, 1.75 comes from the vibration at 68 cm⁻¹ (kinetic energy 38% O, 31% V and 26% La), 1.69 from that at 157 cm⁻¹ (43% O, 31% La and 23% V) and 1.65 from that at 266 cm⁻¹ (90% O). The polar vibrations' mean frequency, weighted by what each adds and taken over inverse squares, is 132 cm⁻¹.", "The lowest optical vibration's kinetic energy is 38% O, 31% V and 26% La, and the highest one's 65% O and 33% V.", "The structure's symmetry forbids piezoelectricity."]}, "run_times": {"this_property": ["r²SCAN DFPT Γ-point phonons, permittivity and Born charges with their ground state (20 atoms, 36 k-points, further k-points of its own for the field's response): 48 s on 16 vCPUs (AMD EPYC)."]}}